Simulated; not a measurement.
{"formula": "Sr4MgFe2O6S2", "space_group": "P-4m2", "property": "effective masses", "method": {"name": "r²SCAN without spin–orbit coupling or phonons, as the bare bands' conductivity masses, averaged over each edge's carriers at 300 K", "program": "The DFT code and BoltzTraP2 26.3.1"}, "notes": ["A carrier's mass is the harmonic mean over directions.", "The distance to the next band is the least at one k-point, among the states within 0.1 eV of the edge.", "The moments are held in their order, which a real crystal may have lost at 300 K. Another order, even of nearly the same energy, can halve or double a heavy mass.", "Values are capped at 50 mₑ. A heavier mass is only rough, and the interpolation's noise can make it far too light.", "The remaining notes are on the crystal's structure and ground state.", "r²SCAN can choose the wrong magnetic order, or give one to a crystal that really has none."], "caution": "Some of these results are doubtful; see the notes after them.", "structure": {"cell": {"a": 3.877, "c": 16.111}, "sites": [["Sr", "2g", 0, 0.5, 0.192], ["Sr", "2g", 0, 0.5, 0.4141], ["Mg", "1a", 0, 0, 0], ["Fe", "2g", 0, 0.5, 0.6849], ["O", "2e", 0, 0, 0.2932], ["O", "2f", 0.5, 0.5, 0.2942], ["O", "2g", 0, 0.5, 0.567], ["S", "2g", 0, 0.5, 0.9037]], "relaxed_in": "r²SCAN", "starting_structure": "a calculated one from the Materials Project"}, "values": {"electron_mass_mₑ": 17, "electron_masses_by_direction_mₑ": {"in the ab plane": 11, "along c": "over 50"}, "electron_density_of_states_mass_mₑ": 13, "effective_density_of_conduction_states_at_300_K_per_cm3": 1.2e+21, "distance_to_the_next_conduction_band_of_its_spin_eV": 0.0, "hole_mass_mₑ": 1.9, "hole_masses_by_direction_mₑ": {"in the ab plane": 1.3, "along c": "over 50"}, "hole_density_of_states_mass_mₑ": 4.1, "effective_density_of_valence_states_at_300_K_per_cm3": 2.1e+20, "distance_to_the_next_valence_band_of_its_spin_eV": 0.0}, "ground_state": {"method": "r²SCAN", "program": "dft", "energy_above_hull_meV_per_atom": 84, "magnetic_order": "antiferromagnetic"}, "notes_on_the_results": {"notes": ["Electrons: 11.2 mₑ in the ab plane and over 7800 along c, with a harmonic mean of 16.8. Their density-of-states mass, with all bands and valleys, is 13.2 mₑ. At the edge's own wavevector, the next band of its spin lies 0.04 eV higher. Among the states within 0.1 eV of the edge, that vertical distance falls to zero.", "Holes: 1.26 mₑ in the ab plane and 870 along c, with a harmonic mean of 1.89. Their density-of-states mass, with all bands and valleys, is 4.13 mₑ. At the edge's own wavevector, the next band of its spin lies 0.03 eV lower. Among the states within 0.1 eV of the edge, that vertical distance falls to zero.", "The gap of these bands, 1.97 eV, is well under HSE06's, 3.67, but HSE06 can overstate the gaps of such compounds, so either may be the nearer.", "The magnetic cell is twice as large as the crystal's primitive cell. That folds the bands, so the next band can be the same one, brought from another wavevector.", "The remaining notes are on the crystal's structure and ground state.", "Learned potentials relaxed some other structures of this formula and put them higher, and DFT didn't calculate them, so one may still be lower.", "Without a U, the gap in r²SCAN of a compound with moments on an open d shell can be several times too narrow."], "on_the_method": {"known_error": "We have no test on magnets or on bands as narrow as its electrons', whose masses depend strongly on the functional, and whose real carriers often hop as small polarons."}}, "run_times": {"this_property": ["r²SCAN single point with band energies, 6 runs (30 atoms, 100 k-points, spin-polarised): from 41 s (bands at 1 k-point) to 5.3 min (bands at 320 k-points) on 16 vCPUs (AMD EPYC), summing to 16 min.", "BoltzTraP2, band interpolation and Boltzmann transport (30 atoms, 20 bands, 362 irreducible k-points): 6 s on 4 vCPUs (AMD EPYC).", "Together these used 4.2 vCPU-hours."]}}